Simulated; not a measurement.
{"formula": "Mg3Ga", "space_group": "Pm-3m", "property": "relaxed structure and formation energy", "method": {"name": "r²SCAN", "program": "dft", "known_error": "On alloys and other crystals with few anions or none in our tests, it missed measured formation enthalpies by 0.05 eV per atom and volumes by 1.5% on average. Its competing phases and elements may have used any of our builds. Put on one zero, their energies agreed within 0.13 meV per atom in nine of ten, but about one magnetic run in fifty ended in another state."}, "notes": ["A learned potential took the relaxation's first steps, and DFT finished it. No distortion of lower symmetry was looked for, except any that an order of spins or orbitals brings, so the crystal may be unstable against one.", "The hull is built from a list of measured and predicted phases of these elements, in the same method. Most of those were relaxed by a learned potential and then loosely by DFT, which in a few left the potential's cell as it was.", "The states at the Fermi level are averaged over about 0.1 eV.", "The formation energy is relative to hcp Mg and α-Ga.", "The relaxed crystal is itself among the listed phases, one from the Materials Project."], "structure": {"cell": {"a": 4.314}, "sites": [["Mg", "3c", 0, 0.5, 0.5], ["Ga", "1a", 0, 0, 0]], "relaxed_in": "r²SCAN", "before_relaxation": {"source": "a calculated one from the Materials Project", "space_group": "Pm-3m", "cell": {"a": 4.305}, "sites": [["Mg", "3c", 0, 0.5, 0.5], ["Ga", "1a", 0, 0, 0]]}}, "values": {"formation_energy_eV_per_atom": -0.079, "energy_above_hull_meV_per_atom": 45, "cohesive_energy_eV_per_atom": 2.07, "band_gap_eV": 0.0, "states_at_fermi_level_per_eV_per_atom": 0.37, "unenhanced_sommerfeld_coefficient_mJ_per_K2_per_mol_of_atoms": 0.87, "density_g_per_cm3": 2.95, "volume_Å3_per_atom": 20.07, "magnetic_order": "none", "dimensions_of_bonding": 3, "is_polar": false, "nearest_neighbours_Å": {"Mg–Ga": 3.05, "Mg–Mg": 3.05}, "neighbours": {"Mg": "8 Mg at 3.05 Å and 4 Ga at 3.05 Å [cuboctahedron]", "Ga": "12 Mg at 3.05 Å [cuboctahedron]"}, "lowest_mixture_of_other_formulas": [{"formula": "Mg5Ga2", "space_group": "Ibam", "share_of_atoms": 0.875, "formation_energy_eV_per_atom": -0.142, "structure_is_from": "the Materials Project"}, {"formula": "Mg", "share_of_atoms": 0.125}], "energy_above_that_mixture_meV_per_atom": 45}, "notes_on_the_results": {"notes": ["Another structure of this formula, one built by analogy with a form of Mg₃In, in space group R-3m, lies 9 meV per atom below the crystal. That structure has a formation energy of −0.089 eV per atom and 20.0 Å³ per atom, and is listed with 16 atoms in its primitive cell. On its own mesh of k-points, that structure's gap is zero in r²SCAN.", "No lower state came from starting with parallel or opposed spins."]}, "run_times": {"relaxation_and_ground_state": ["r²SCAN single point, 8 runs: from 3 s (4 atoms, 432 k-points, light settings) to 16 s (8 atoms, 250 k-points, spin-polarised, light settings) on 4 vCPUs (Intel Xeon), summing to 63 s.", "r²SCAN relaxation, 2 runs (4 atoms, 4 steps): 7 s (500 k-points) and 21 s (2,916 k-points) on 4 vCPUs (Intel Xeon).", "r²SCAN single point with band energies (4 atoms, 9×9×9 k-mesh, bands at 118 k-points): 5 s on 4 vCPUs (Intel Xeon).", "Together these used 6.4 vCPU-minutes."]}}